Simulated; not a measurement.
{"formula": "InAl4Sb5", "space_group": "Imm2", "property": "point defect", "of": {"defect": "Mg on Al's site", "site": ["Al", "4d", 0, 0.2021, 0.0005]}, "method": {"name": "r²SCAN+rVV10 supercell at one k-point, searched from several starting structures in PBEsol, corrected for its size, and set against HSE06's band edges", "program": "VASP 6.6.1, with our DFT code for the band edges and the permittivity, and pydefect 0.10.1 for the correction", "known_error": "Twenty-four acceptors' levels were 0.26 eV from measured ones on average, and mostly too deep; formation energies were 0.5 eV off for Schottky and Frenkel pairs, nearly all in halides, and a like calculation of neutral oxygen vacancies was 0.8 eV off."}, "notes": ["Only the nearest neighbours are listed, so longer bonds may be left out.", "The remaining notes are on the crystal's structure and ground state.", "The gap in r²SCAN+rVV10 is typically 20 to 30% too narrow, by our tests.", "With spin–orbit coupling a gap in r²SCAN+rVV10 is usually too narrow, so it needn't be nearer the real one than the gap without."], "values": {"host_band_gap_eV": 1.6, "stable_charges": [0, -1], "transition_levels": [{"charges": "0/-1", "above_valence_band_eV": 0.03, "below_conduction_band_eV": 1.57, "kind": "shallow acceptor"}], "formation_energy_with_fermi_level_at_valence_band_top_eV": {"0": 0.82, "-1": 0.85}, "formation_energy_with_fermi_level_in_mid_gap_eV": 0.05, "growth_for_these_energies": {"favours_the_defect": "most", "chemical_potentials_from_elements_at_0_K_eV": {"Mg": -0.82, "Al": -0.47}, "in_equilibrium_with": ["elemental Sb", "solid InAlSb₂ from Alexandria", "solid Mg₃Sb₂ from the Materials Project"]}}, "structure": {"cell": {"a": 4.401, "b": 22.021, "c": 6.23}, "sites": [["In", "2a", 0, 0, 0], ["Al", "4d", 0, 0.2021, 0.0005], ["Al", "4d", 0, 0.3975, 0.9989], ["Sb", "2b", 0, 0.5, 0.2244], ["Sb", "4d", 0, 0.1053, 0.2564], ["Sb", "4d", 0, 0.3, 0.2548]], "relaxed_in": "r²SCAN+rVV10", "starting_structure": "a calculated one, made by putting other elements into a structure from the Materials Project or the Crystallography Open Database and relaxing it with the learned potential PET-OMat"}, "ground_state": {"method": "r²SCAN+rVV10", "program": "our DFT code", "energy_above_hull_meV_per_atom": 3, "magnetic_order": "none"}, "notes_on_the_results": {"notes": ["Charges from +1 to −1 were calculated, in a supercell of 50 atoms whose images lie 10.8 Å apart. There, at one mean-value k-point, away from Γ, VASP relaxed seven defect structures with PBEsol, and then, with r²SCAN+rVV10, the best at each charge that the defect held. A relaxation stops, often at its first step in the second functional, once it is predicted to gain under 4 meV more in the first or 8 meV in the second, and that gain is counted. One that runs out of steps may have up to 50 meV left. The size correction (after Kumagai and Oba) uses a static permittivity of 12.3. Of two sites it is on the one that is lowest at a charge of −1, by 0.02 eV in PBEsol. Its other charges were started only there, and on another site its levels may differ.", "Aligned by the mean electrostatic potential, HSE06's valence-band top lies 0.18 eV below r²SCAN+rVV10's, and its conduction-band bottom 0.15 eV above r²SCAN+rVV10's, whose gap is 1.27 eV with the supercell's settings. These values leave out spin–orbit coupling, which narrows the ground state's gap by 0.18 eV. Unless it is said below, a deep level stays put while those edges move, so its depth changes by that edge's shift.", "The level (0/−1) is shallow: no deeper state of its hole was found by a search that began in PBEsol, and a hydrogen-like model with a calculated band mass of 0.37 free-electron masses binds it by roughly 0.033 eV.", "At a charge of −1, it has 4 Sb at 2.76 Å, where Al had 4 Sb at 2.68 Å.", "These energies put the crystal 3 meV per atom above its competing phases of other formulas, which is within the functional's error, so it is taken as level with them, which narrows the chemical potentials' range or fixes them.", "With the Fermi level less than 0.75 eV below the conduction-band bottom its energy is below zero, so it would form until it had pushed the Fermi level back."]}, "run_times": {"this_property": ["Our DFT code, r²SCAN single point, 2 runs (10 atoms): 10 s (25 k-points) and 25 s (120 k-points) on 4 vCPUs (Intel Xeon).", "Our DFT code, r²SCAN single point with band energies, 5 runs (10 atoms): from 6 s (25 k-points, bands at 7 k-points) to 62 s (25 k-points, bands at 63 k-points) on 4 vCPUs, summing to 1.8 min.", "Our DFT code, HSE06 single point with band energies (10 atoms, 64 k-points, bands at 3 k-points): 3.0 min on 16 vCPUs (AMD EPYC).", "Our DFT code, r²SCAN DFPT Γ-point phonons, permittivity and Born charges with their ground state (10 atoms, 80 k-points, 280-point k-mesh for the density and further k-points of its own for the field's response): 2.2 min on 16 vCPUs (AMD EPYC).", "pydefect, finite-size charge corrections, 6 runs: 2 to 3 s each on 4 vCPUs (AMD EPYC), summing to 15 s.", "Its runs, timed or not, include those on the perfect crystal, and any on an element, but not those behind its hull of competing phases."]}}